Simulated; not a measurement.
{"formula": "Sc7Au2S2", "space_group": "Imm2", "property": "Mössbauer parameters", "of": {"nucleus": "197Au"}, "method": {"name": "r²SCAN", "program": "dft", "known_error": "Those of linear gold(I) were 11 to 38% too small, and those of square-planar gold(III) up to 1.9 mm/s off, most of all where the measured one is near zero. These runs use the DFT code's usual PAW data, as the ground state did."}, "notes": ["The hyperfine field rests on the calculated magnetic order, leaves out its orbital and dipolar parts, which can be as large, and isn't given as a value. It has hardly been tested at this nucleus, and may be several times off.", "Spin–orbit coupling is left out, which can move the gradients at and beside Au. In our tests it moved some heavy elements' by next to nothing, and Bi's in Bi₂Se₃ by over half.", "The gradients are those of the magnetic state, whose order, uneven filling of the orbitals or slight distortion can give a site a gradient or an asymmetry that the structure's symmetry forbids.", "The line was fitted to shifts from −1.47 to +2.45 mm/s, so one outside that range may be further off.", "The remaining notes are on the crystal's structure and ground state.", "r²SCAN can give a metal moments that are too large, or that the real one lacks, and can choose the wrong order."], "values": {"sites": {"Au": {"isomer_shift_mm_per_s": null, "quadrupole_splitting_mm_per_s": 2.83, "Vzz_1e21_V_per_m2": 24.3, "asymmetry": 0.79, "Vzz_axis": "along a", "contact_hyperfine_field_T": null}}}, "structure": {"cell": {"a": 3.68, "b": 13.841, "c": 8.745}, "sites": [["Sc", "2a", 0, 0, 0], ["Sc", "4d", 0, 0.1098, 0.4], ["Sc", "4d", 0, 0.3214, 0.6195], ["Sc", "4d", 0, 0.3719, 0.2403], ["Au", "4d", 0, 0.236, 0.9147], ["S", "2a", 0, 0, 0.6526], ["S", "2b", 0, 0.5, 0.743]], "relaxed_in": "r²SCAN", "starting_structure": "a guess, made by putting other elements into a structure that a learned potential had relaxed, and scaling its cell"}, "ground_state": {"method": "r²SCAN", "program": "dft", "energy_above_hull_meV_per_atom": 70, "magnetic_order": "ferromagnetic"}, "notes_on_the_results": {"notes": ["The parameters are for atoms at rest. Velocities are for the γ ray of 77.3 keV. The splitting has the sign of eQVzz, for the ground level's tabulated quadrupole moment Q of +547 mb (Stone, IAEA, INDC(NDS)-0833, 2021).", "At Au the isomer shift comes out as +7.28 mm/s.", "At Au the calculation gives a contact hyperfine field of −13.2 T, counted as positive along the crystal's net spin moment.", "By Löwdin's projections in the DFT code, Au's d orbitals hold 9.50 electrons, and dxy + dx²−y² − (dxz + dyz)/2 − dz² is −0.01, with z along the axis of Vzz. These counts move charge from anions to cations, so they compare only between sites with like neighbours, and to about 0.03 electron. A positive imbalance makes Vzz more positive, but uneven p orbitals, which aren't counted, often outweigh it.", "The isomer shift is against a source in Pt, from the density at the nucleus by a straight line that is fitted to the measured shifts of 12 sites. It misses those by nearly a fifth of their range, so the shift isn't given as a value."]}, "run_times": {"this_property": ["r²SCAN single point with electric field gradients (11 atoms, 864 k-points, spin-polarised): 61 s on 16 vCPUs (AMD EPYC).", "r²SCAN single point with electric field gradients on a coarser k-mesh as a check (11 atoms, 432 k-points, spin-polarised): 2.9 min on 4 vCPUs (Intel Xeon).", "r²SCAN single point (11 atoms, 432 k-points, spin-polarised): 44 s on 16 vCPUs (AMD EPYC).", "Together these used 40 vCPU-minutes."]}}